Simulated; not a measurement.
{"formula": "V6Ga5", "space_group": "P6_3/mmc", "property": "Bader charges", "method": {"name": "r²SCAN, with Bader's analysis of the density", "program": "our DFT code", "known_error": "In our tests on over 100 crystals, our DFT code's and VASP's mean charges of an element differed by 0.01 e in the median, and by about 0.3 e at most, in perchlorates, where our DFT code's match a calculation with all the electrons."}, "notes": ["Sites are numbered by element in the order of the structure's list, and are given only where an element's atoms differ by 0.05 e or more.", "A Bader charge is not an oxidation state: in a salt it's usually smaller, and in an alloy it also counts how the atoms share the space.", "Our own script averages the atoms' charges, and gives any maximum of the density on a bond between two like atoms of a non-metal or metalloid to those atoms.", "Electrons between the atoms, as in an electride, count as an atom's unless the density has a maximum there.", "The remaining notes are on the crystal's structure and ground state.", "r²SCAN can give a metal moments that are too large, or that the real one lacks, and can choose the wrong order."], "caution": "The crystal's structure or ground state is in some doubt; see the notes after the results.", "structure": {"cell": {"a": 8.443, "c": 5.105}, "sites": [["V", "6g", 0.5, 0, 0], ["V", "6h", 0.1565, 0.313, 0.25], ["Ga", "2a", 0, 0, 0], ["Ga", "2c", "1/3", "2/3", 0.25], ["Ga", "6h", 0.7964, 0.5928, 0.25]], "relaxed_in": "r²SCAN", "starting_structure": "a calculated one from the Materials Project"}, "values": {"mean_charges_e": {"V": 0.65, "Ga": -0.78}, "charges_of_unlike_sites_e": {"V1": 0.57, "V2": 0.72, "Ga1": -0.73, "Ga2": -0.62, "Ga3": -0.85}, "mean_basin_volumes_Å3": {"V": 11.8, "Ga": 17.4}}, "ground_state": {"method": "r²SCAN", "program": "our DFT code", "energy_above_hull_meV_per_atom": 32, "magnetic_order": "ferrimagnetic", "kind_of_order_is_decided_in_this_method": false}, "notes_on_the_results": {"notes": ["The remaining notes are on the crystal's structure and ground state.", "The magnetic order is undecided, since the lowest states are too close to rank with confidence.", "In its magnetic order, a distortion shifts atoms by up to 0.01 Å, which is averaged out in the structure that is given."]}, "run_times": {"this_property": ["Our DFT code, r²SCAN single point with Bader charges (22 atoms, 360 k-points, spin-polarised): 2.4 min on 16 vCPUs (AMD EPYC)."]}}